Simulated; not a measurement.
{"formula": "Ag6Zn5In", "space_group": "Cmmm", "property": "orbital make-up of the electronic states", "method": {"name": "r²SCAN, with Löwdin's projections of the states", "program": "our DFT code", "known_error": "In our tests on 61 crystals, our DFT code and VASP agreed within 0.05 eV on a centre and 1 point on a share nine times in ten, but another choice of orbitals often changes a share by 10 to 60% of itself, and typically moves a centre by 0.1 eV, or by 0.3 for an early metal's d and 0.7 for a metal's p."}, "notes": ["Our DFT code projects the states on free atoms' orbitals, made orthogonal by Löwdin's method, and our own script averages over energy, so counts and shares are approximate.", "A shell's centre is the mean energy of the middle 80% of its filled states, over all its element's atoms, and its marks are the means around their 10% and 90% points. Its count includes its share of the bonds, so a formally empty shell has one too.", "In our tests against measurement (in arXiv:1505.05245 and arXiv:2007.11150), r²SCAN put the d states of Zn and Cd 1.6 to 3.2 eV too high.", "Energies are from the Fermi level, and states are counted down to −12 eV, or −17 for Zn 3d, In 5s and In 5p. A shell may have gaps between its marks, so its centre is a mean and needn't be a level. Weight in a distant band can pull a mark far out, and the centre too.", "Densities of states are of both spins, and are converged to about 5%, except beside narrow peaks and in dips. Those at the Fermi level are averaged over about 0.1 eV, so beside a steep edge they take in its tail.", "These states are calculated without spin–orbit coupling, which would split In 5p."], "caution": "Some of these results are doubtful; see the notes after them.", "values": {"filled_shells": {"Ag 4d": {"electrons_per_atom": 9.8, "centre_eV": -5.45, "lower_mark_eV": -6.8, "upper_mark_eV": -4.5}, "Zn 3d": {"electrons_per_atom": 10.0, "centre_eV": -7.89, "lower_mark_eV": -8.2, "upper_mark_eV": -7.1}, "In 5s": {"electrons_per_atom": 1.5, "centre_eV": -6.27, "lower_mark_eV": -9.1, "upper_mark_eV": -1.6}, "In 5p": {"electrons_per_atom": 3.2, "centre_eV": -3.44, "lower_mark_eV": -7.4, "upper_mark_eV": -0.6}}, "states_at_the_fermi_level_per_eV_per_atom": 0.23, "mean_states_per_eV_per_atom_in_ranges_from_the_fermi_level": {"−1.5 to 0 eV": 0.27, "−0.3 to 0 eV": 0.24, "0 to 0.3 eV": 0.21, "0 to 1.5 eV": 0.23}, "shares_at_the_fermi_level_percent": {"In 5p": 16, "Ag 4d": 8, "In 5s": 3, "Zn 3d": 1, "the rest": 73}, "states_at_the_fermi_level_per_eV_per_atom_of_its_element": {"Ag 4d": 0.036, "Zn 3d": 0.004, "In 5s": 0.069, "In 5p": 0.45}}, "structure": {"cell": {"a": 4.268, "b": 12.853, "c": 7.11}, "sites": [["Ag", "4k", 0, 0, 0.229], ["Ag", "8n", 0, 0.3293, 0.2439], ["Zn", "2b", 0.5, 0, 0], ["Zn", "4i", 0, 0.1683, 0], ["Zn", "4j", 0, 0.1686, 0.5], ["In", "2c", 0.5, 0, 0.5]], "relaxed_in": "r²SCAN", "starting_structure": "a calculated one from the Alexandria database"}, "ground_state": {"method": "r²SCAN", "program": "our DFT code", "energy_above_hull_meV_per_atom": 38, "magnetic_order": "none"}, "notes_on_the_results": {"notes": ["Within 1.5 eV of the Fermi level the density of states, per eV and atom and averaged over about 0.1 eV, is highest (0.30) at the lower end of that range. Within 1.5 eV of the Fermi level it is lowest (0.19) at +0.45 eV.", "The rest of the states lies in shells that aren't named, such as most elements' outer s, or in no orbital, as between the atoms. At the Fermi level it is so large that the named shells are a poor description. Most metals' empty p shells aren't projected on, so their neighbours' counts and shares take in part of that weight."]}, "run_times": {"this_property": ["Our DFT code, r²SCAN single point with density of states (12 atoms, 405 k-points, 2,560-point k-mesh for the density of states): 63 s on 16 vCPUs (AMD EPYC)."]}}